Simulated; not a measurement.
{"formula": "Mn4GeC2As", "space_group": "P-6m2", "property": "plasma frequency and Fermi velocity", "method": {"name": "r²SCAN", "program": "The DFT code and BoltzTraP2 26.3.1", "known_error": "In our tests on 28 metals, its plasma frequencies missed the measured ones by 13% in the median and were mostly too high, most of all in the magnets Fe and FeSn, at 1.7 and 2.6 times the measured."}, "notes": ["BoltzTraP2 interpolated the bands from 288 irreducible k-points. The sums over the Fermi surface are at 300 K, without spin–orbit coupling. The plasma frequency is Drude's, unscreened. All electrons are taken to have one mean free path λ, which isn't calculated. Correlations that make electrons heavier are left out.", "These are the figures of the magnetic order that is given, and can change much with that order.", "The remaining notes are on the crystal's structure and ground state.", "r²SCAN can give a metal moments that are too large, or that the real one lacks, and can choose the wrong order."], "structure": {"cell": {"a": 3.029, "c": 11.51}, "sites": [["Mn", "2g", 0, 0, 0.3417], ["Mn", "2h", "1/3", "2/3", 0.1653], ["Ge", "1a", 0, 0, 0], ["C", "2i", "2/3", "1/3", 0.2523], ["As", "1d", "1/3", "2/3", 0.5]], "relaxed_in": "r²SCAN", "starting_structure": "a calculated one from the Open Quantum Materials Database"}, "values": {"plasma_frequency_eV": 3.01, "rms_fermi_velocity_1e5_m_per_s": 3.48, "resistivity_times_mean_free_path_1e-16_ohm_m2": 20.6, "lowest_plasma_frequency_eV": 2.33, "highest_plasma_frequency_eV": 3.3, "resistivity_times_mean_free_path_along_best_axis_1e-16_ohm_m2": 17.5, "resistivity_times_mean_free_path_along_worst_axis_1e-16_ohm_m2": 32.0}, "ground_state": {"method": "r²SCAN", "program": "dft", "energy_above_hull_meV_per_atom": 173, "magnetic_order": "antiferromagnetic"}, "notes_on_the_results": {"notes": ["The plasma frequency is 3.30 eV in the ab plane and 2.33 along c, with a root mean square of 3.01. On their own k-mesh, these sums have 0.33 states per eV and atom at the Fermi level.", "The resistivity times λ is 17.5 × 10⁻¹⁶ Ω m² in the ab plane and 32.0 along c, with a harmonic mean of 20.6."]}, "run_times": {"this_property": ["r²SCAN single point with band energies, 3 runs (8 atoms, 1,280 k-points, spin-polarised): from 13 s (bands at 100 k-points) to 51 s (bands at 320 k-points) on 16 vCPUs, summing to 83 s.", "BoltzTraP2, band interpolation and Boltzmann transport, 2 runs (8 atoms, 8 bands): 5 s (100 irreducible k-points) and 5 s (288 irreducible k-points) on 4 vCPUs (AMD EPYC).", "Together these used 23 vCPU-minutes."]}}